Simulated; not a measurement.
{"formula": "Re4Si7", "space_group": "Cm", "property": "relaxed structure and ground state", "method": {"name": "PBE", "program": "dft", "in_general": "The crystal is relaxed with density functional theory in a plane-wave PAW code, using PBE, a GGA functional, with spin. DFT starts from a learned potential's guess (PET-MAD or PET-OMat) where that lies near the starting structure, and from the starting structure too where the guess goes far. A few collinear magnetic orders are tried wherever a moment survives, and the relaxation keeps the starting symmetry unless such an order lowers it. All this is at 0 K, for perfectly ordered crystals, without zero-point energy, spin–orbit coupling, a Hubbard U or long-range dispersion forces.", "caveats": ["The semiconductor called ReSi₂ lacks an eighth of that Si. This is Re₄Si₇, with those vacancies ordered."]}, "structure": {"cell": {"a": 23.27, "b": 3.157, "c": 8.34, "beta": 92.8}, "sites": [["Re", "2a", 0, 0, 0], ["Re", "2a", 0.1161, 0, 0.8597], ["Re", "2a", 0.2456, 0, 0.7406], ["Re", "2a", 0.3711, 0, 0.6074], ["Re", "2a", 0.4968, 0, 0.4786], ["Re", "2a", 0.622, 0, 0.3697], ["Re", "2a", 0.7459, 0, 0.257], ["Re", "2a", 0.8704, 0, 0.1144], ["Si", "2a", 0.038, 0, 0.2843], ["Si", "2a", 0.0776, 0, 0.5748], ["Si", "2a", 0.1741, 0, 0.1248], ["Si", "2a", 0.2031, 0, 0.4506], ["Si", "2a", 0.3284, 0, 0.3128], ["Si", "2a", 0.3424, 0, 0.892], ["Si", "2a", 0.4525, 0, 0.1848], ["Si", "2a", 0.5299, 0, 0.7792], ["Si", "2a", 0.5825, 0, 0.0738], ["Si", "2a", 0.6635, 0, 0.6771], ["Si", "2a", 0.7606, 0, 0.9711], ["Si", "2a", 0.7895, 0, 0.5462], ["Si", "2a", 0.9155, 0, 0.4151], ["Si", "2a", 0.9245, 0, 0.7917]], "relaxed_in": "PBE", "starting_structure": "a calculated one from the Materials Project", "before_relaxation": {"space_group": "Cm", "cell": {"a": 23.299, "b": 3.159, "c": 8.344, "beta": 92.85}, "sites": [["Re", "2a", 0, 0, 0], ["Re", "2a", 0.1162, 0, 0.8603], ["Re", "2a", 0.2461, 0, 0.7404], ["Re", "2a", 0.3714, 0, 0.6063], ["Re", "2a", 0.4967, 0, 0.479], ["Re", "2a", 0.6219, 0, 0.3702], ["Re", "2a", 0.746, 0, 0.2569], ["Re", "2a", 0.8705, 0, 0.114], ["Si", "2a", 0.0378, 0, 0.2848], ["Si", "2a", 0.0777, 0, 0.5751], ["Si", "2a", 0.1742, 0, 0.1253], ["Si", "2a", 0.2032, 0, 0.4507], ["Si", "2a", 0.3285, 0, 0.3119], ["Si", "2a", 0.3433, 0, 0.8905], ["Si", "2a", 0.4525, 0, 0.1844], ["Si", "2a", 0.5306, 0, 0.7798], ["Si", "2a", 0.5824, 0, 0.0745], ["Si", "2a", 0.6639, 0, 0.6784], ["Si", "2a", 0.7619, 0, 0.9712], ["Si", "2a", 0.7896, 0, 0.5455], ["Si", "2a", 0.9153, 0, 0.4139], ["Si", "2a", 0.9261, 0, 0.7871]]}}, "values": {"volume_Å3_per_atom": 13.91, "density_g_per_cm3": 10.22, "formation_energy_eV_per_atom": -0.407, "band_gap_eV": 0.0, "magnetic_order": "none"}, "notes_on_the_results": {"notes": ["Relaxed Re₄Si₇: space group Cm, 22 atoms in the primitive cell, 13.91 Å³ per atom, 10.22 g/cm³", "Neighbours: Re1, Re3, Re4 and Re7 have 8 Si at 2.41 to 2.61 Å and 4 Re at 3.00 to 3.22 Å. Re2 and Re5 have 8 Si at 2.49 to 2.61 Å and 4 Re at 3.00 to 3.22 Å. Re6 has 10 Si at 2.53 to 2.89 Å and 4 Re (1 at 3.08, 1 at 3.09 and 2 at 3.16 Å). Re8 has 9 Si at 2.50 to 3.03 Å and 4 Re (2 at 3.16, 1 at 3.19 and 1 at 3.21 Å). Si1, Si4 and Si9 have 5 Re at 2.49 to 2.59 Å and 5 Si at 2.55 to 2.77 Å. Si2 has 5 Re (1 at 2.50, 2 at 2.55 and 2 at 2.58 Å) and 5 Si (1 at 2.55, 2 at 2.61 and 2 at 2.65 Å). Si3 has 5 Re (2 at 2.51, 1 at 2.53 and 2 at 2.89 Å) and 5 Si (2 at 2.67, 1 at 2.77 and 2 at 2.91 Å). Si5, Si7, Si10, Si12 and Si13 have 5 Re at 2.49 to 2.70 Å and 4 Si at 2.64 to 2.70 Å. Si6 has 4 Re (3 at 2.50 and 1 at 2.53 Å) and 4 Si (2 at 2.58 and 2 at 2.65 Å). Si8 has 5 Re (2 at 2.55, 1 at 2.59 and 2 at 2.61 Å) and 5 Si (2 at 2.61, 1 at 2.69 and 2 at 2.92 Å). Si11 has 4 Re (1 at 2.43, 2 at 2.50 and 1 at 2.77 Å) and 4 Si (2 at 2.58 and 2 at 2.91 Å). Si14 has 4 Re (1 at 2.41, 2 at 2.49 and 1 at 3.03 Å) and 4 Si (2 at 2.65 and 2 at 2.92 Å).", "Formation energy: −0.407 eV per atom, from hcp Re (space group P6_3/mmc) and Si (space group Fd-3m).", "Magnetism: no moments. No lower state came from starting with parallel spins.", "Band gap (PBE): none, as the valence and conduction bands overlap, by at least 0.16 eV. The density of states at the Fermi level, averaged over about 0.1 eV, is 0.05 per eV per atom."]}, "run_times": {"this_calculation": ["The learned potential PET-MAD, first guess at the structure, which DFT may not use (22 atoms): 14 s on 4 vCPUs (AMD EPYC).", "PBE single point, 2 runs (22 atoms): 17 s (144 k-points, light settings) and 25 s (40 k-points, spin-polarised) on 4 vCPUs (AMD EPYC).", "PBE single point, 3 runs (22 atoms): from 18 s (144 k-points, spin-polarised, light settings) to 40 s (400 k-points) on 16 vCPUs, summing to 77 s.", "PBE relaxation (22 atoms, 144 k-points, 7 steps): 18 s on 16 vCPUs (AMD EPYC).", "PBE single point with band energies, 3 runs (22 atoms, 225 k-points): from 19 s (bands at 15 k-points) to 32 s (bands at 301 k-points) on 16 vCPUs, summing to 75 s.", "Together these used 49 vCPU-minutes."]}}